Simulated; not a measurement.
{"formula": "Er2SiO4S", "space_group": "Cmce", "property": "Bader charges", "method": {"name": "r²SCAN, with Bader's analysis of the density", "program": "our DFT code", "known_error": "In our tests on ten compounds of lanthanides with 4f in the core, our DFT code's charge on the lanthanide was 0.03 to 0.08 e higher than VASP's, and no other element's differed by more."}, "notes": ["A Bader charge is not an oxidation state: in a salt it's usually smaller, and in an alloy it also counts how the atoms share the space.", "Our own script averages the atoms' charges, and gives any maximum of the density on a bond between two like atoms of a non-metal or metalloid to those atoms.", "The remaining notes are on the crystal's structure and ground state.", "Er is calculated as trivalent, with its 4f electrons held in the core, so their moment and levels are left out. Its PAW file is pslibrary's, regenerated with an added f projector that was set by agreement with VASP.", "The gap in r²SCAN is usually too narrow, but the 4f levels that are left out, above all Pr's and Tb's, can really lie inside a wide gap, and make the real one narrower still."], "structure": {"cell": {"a": 10.639, "b": 12.254, "c": 6.8}, "sites": [["Er", "8e", 0.25, 0.0604, 0.25], ["Er", "8f", 0, 0.1727, 0.5222], ["Si", "8e", 0.25, 0.3138, 0.25], ["O", "16g", 0.1268, 0.2359, 0.2632], ["O", "16g", 0.225, 0.1063, 0.5638], ["S", "8f", 0, 0.0083, 0.2462]], "relaxed_in": "r²SCAN", "starting_structure": "a calculated one from the Materials Project"}, "values": {"mean_charges_e": {"Er": 2.18, "Si": 3.31, "O": -1.59, "S": -1.29}, "mean_basin_volumes_Å3": {"Er": 13.1, "Si": 2.7, "O": 13.7, "S": 27.1}}, "ground_state": {"method": "r²SCAN", "program": "our DFT code", "energy_above_hull_meV_per_atom": 3, "magnetic_order_without_4f_moments": "none"}, "run_times": {"this_property": ["Our DFT code, r²SCAN single point with Bader charges (32 atoms, 90 k-points): 34 s on 16 vCPUs (AMD EPYC)."]}}